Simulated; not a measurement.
{"series": "IrI3* → IrI2* + I*, on the clean faces of conductors", "what_changes": "the face", "about": "These values are gathered from the members' own records, and the series may have further members that aren't given here. A pair of members is compared in the methods that have both. The methods disagree on it if two put it in opposite orders, each by more than any stated margin, and it's otherwise too close to tell if one is within that margin. Signs are counted likewise. A percentage is null where the mean size is within the margin. Agreement between methods doesn't show that they're right.", "quantities": [{"quantity": "the reaction's energy, in eV", "methods_and_checks": ["Plane-wave PAW DFT. rev-vdW-DF2 made the structures and vibrations, from starts that learned potentials proposed, and r²SCAN+rVV10, optB88-vdW and RPBE are single points on those structures. optB88-vdW is close kin to rev-vdW-DF2, so their agreement shows little, and RPBE has no dispersion, so it binds large fragments too weakly. A star marks what is adsorbed. Each fragment is alone in its cell on a clean face, where a film that grows is crowded and rough. Energies are electronic, with no zero-point energy unless they say so. Against 9 binding energies of H, O and small molecules on Ru, Rh and Ir, derived from measurements, the mean absolute error was 0.33 eV (29% of the mean size) in rev-vdW-DF2, 0.49 (43%) in r²SCAN+rVV10, 0.33 (29%) in optB88-vdW and 0.29 (25%) in RPBE. In rev-vdW-DF2, all of them were too strong. RPBE's error is mostly that of NH₃ and two alkanes, which it binds too weakly or not at all. In rev-vdW-DF2, 7 differences between them of over 0.2 eV (0.61 on average) were 25% off, and 100% had the right sign. So rev-vdW-DF2 missed our pass mark (0.2 eV and 25%, with differences under 50% off and 85% right in sign). Trends between faces are barely tested. No measured case had a halogen, a precursor or a large ligand, or was on Mo or a compound. In all 26 whole reactions that were checked against tabulated enthalpies (of metal halides, carbonyls and RuO₄), all four methods put the way from the gaseous precursor to the film too far uphill, by a mean 1.6 to 1.9 eV a molecule (47% to 57% of the mean size). Their spread doesn't show this error, and how it's shared among the steps is unknown."], "members": [{"member": "Ir(111)", "rev-vdW-DF2": -0.06, "r²SCAN+rVV10": -0.17, "optB88-vdW": 0.05, "RPBE": -0.01}, {"member": "IrAl(110)", "rev-vdW-DF2": -0.39, "r²SCAN+rVV10": -0.49, "optB88-vdW": -0.41, "RPBE": -0.54}, {"member": "IrSi(011)", "rev-vdW-DF2": -0.44, "r²SCAN+rVV10": -0.46, "optB88-vdW": -0.51, "RPBE": -0.55}], "agreement": {"margin": 0.05, "all methods but RPBE": {"on_each_member's_sign": {"agree": 2, "disagree": 0, "too_close_to_tell": 1}, "on_each_pair's_order": {"agree": 2, "disagree": 0, "too_close_to_tell": 1}}, "all methods": {"on_each_member's_sign": {"agree": 2, "disagree": 0, "too_close_to_tell": 1}, "on_each_pair's_order": {"agree": 2, "disagree": 0, "too_close_to_tell": 1}}, "r²SCAN+rVV10 against rev-vdW-DF2": {"on_each_member's_sign": {"agree": 3, "disagree": 0}, "on_each_pair's_order": {"agree": 2, "disagree": 0, "too_close_to_tell": 1}, "mean_difference": -0.0767, "mean_absolute_difference_as_percent_of_the_mean_size": 25.8, "mean_absolute_difference_in_changes_between_members_as_percent_of_their_mean_size": 23.7}, "optB88-vdW against rev-vdW-DF2": {"on_each_member's_sign": {"agree": 2, "disagree": 0, "too_close_to_tell": 1}, "on_each_pair's_order": {"agree": 2, "disagree": 0, "too_close_to_tell": 1}, "mean_difference": 0.00667, "mean_absolute_difference_as_percent_of_the_mean_size": 22.5, "mean_absolute_difference_in_changes_between_members_as_percent_of_their_mean_size": 47.4}, "RPBE against rev-vdW-DF2": {"on_each_member's_sign": {"agree": 2, "disagree": 0, "too_close_to_tell": 1}, "on_each_pair's_order": {"agree": 2, "disagree": 0, "too_close_to_tell": 1}, "mean_difference": -0.07, "mean_absolute_difference_as_percent_of_the_mean_size": 34.8, "mean_absolute_difference_in_changes_between_members_as_percent_of_their_mean_size": 52.6}}}, {"quantity": "the barrier, as the rise from the reactants to the highest of them, the top and the products, in eV", "methods_and_checks": ["Plane-wave PAW DFT. rev-vdW-DF2 made the structures and vibrations, from starts that learned potentials proposed, and r²SCAN+rVV10, optB88-vdW and RPBE are single points on those structures. optB88-vdW is close kin to rev-vdW-DF2, so their agreement shows little, and RPBE has no dispersion, so it binds large fragments too weakly. A star marks what is adsorbed. Each fragment is alone in its cell on a clean face, where a film that grows is crowded and rough. Energies are electronic, with no zero-point energy unless they say so. Against 15 barriers of small molecules on Ru, Rh, Ir and NiAl, derived from measurements (three are those of functionals that match molecular beams, one of them RPBE), the mean absolute error was 0.41 eV (46% of the mean size) in rev-vdW-DF2, 0.50 (55%) in r²SCAN+rVV10, 0.35 (39%) in optB88-vdW and 0.16 (18%) in RPBE. On average rev-vdW-DF2 put the 7 from the gas 0.56 eV (77%) too low, the 5 splittings on the surface 0.29 eV (31%) too low and the 3 recombinations 0.28 eV (22%) too high. In rev-vdW-DF2, 29 differences between them of over 0.2 eV (0.87 on average) were 58% off, and 86% had the right sign. So rev-vdW-DF2 missed our pass mark (0.2 eV and 25%, with differences under 50% off and 85% right in sign). RPBE met it. Trends between faces are barely tested. No measured case had a halogen, a precursor or a large ligand, or was on Mo or a silicide. In all 26 whole reactions that were checked against tabulated enthalpies (of metal halides, carbonyls and RuO₄), all four methods put the way from the gaseous precursor to the film too far uphill, by a mean 1.6 to 1.9 eV a molecule (47% to 57% of the mean size). Their spread doesn't show this error, and how it's shared among the steps is unknown."], "members": [{"member": "Ir(111)", "rev-vdW-DF2": 0.22, "r²SCAN+rVV10": 0.17, "optB88-vdW": 0.28, "RPBE": 0.31}, {"member": "IrAl(110)", "rev-vdW-DF2": 0.07, "r²SCAN+rVV10": 0.08, "optB88-vdW": 0.04, "RPBE": 0.05}, {"member": "IrSi(011)", "r²SCAN+rVV10": 0.34, "optB88-vdW": 0.34, "RPBE": 0.25}]}]}